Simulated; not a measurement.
{"formula": "Sc5Fe2Ag", "space_group": "I4/mcm", "property": "electric field gradients and quadrupole couplings", "method": {"name": "r²SCAN", "program": "dft", "known_error": "In our tests on 74 crystals, none a known magnet or with a U, 83 quadrupole couplings lay typically 10% from the measured ones, but small ones can be far off, and in four salts with nearly degenerate d orbitals Fe's Mössbauer splittings were mostly 1.6 to 3 times too large."}, "notes": ["The gradients are for atoms at rest. Vzz is the tensor's principal value of largest size. A coupling is the size of eQVzz/h, for the isotope's tabulated quadrupole moment Q (Stone, IAEA, INDC(NDS)-0833, 2021). A site's number counts its element's sites in the structure's order.", "The gradients are those of the magnetic state, whose order, uneven filling of the orbitals or slight distortion can give a site a gradient or an asymmetry that the structure's symmetry forbids. Where it makes a site's atoms differ, the largest is given. An NQR line leaves out the hyperfine field of that order, which would split it.", "The remaining notes are on the crystal's structure and ground state.", "r²SCAN puts the magnetic metals Cr, Fe and Co too low in energy beside many of their compounds, so one that has been made can seem unstable, most of all where that element is among its competing phases.", "r²SCAN can give a metal moments that are too large, or that the real one lacks, and can choose the wrong order."], "caution": "Some of these results are doubtful; see the notes after them.", "structure": {"cell": {"a": 7.264, "c": 12.167}, "sites": [["Sc", "4c", 0, 0, 0], ["Sc", "16l", 0.1636, 0.6636, 0.1402], ["Fe", "8h", 0.3812, 0.8812, 0], ["Ag", "4a", 0, 0, 0.25]], "relaxed_in": "r²SCAN", "starting_structure": "a guess, made by putting other elements into a known structure and scaling its cell"}, "values": {"sites": {"Sc1": {"Vzz_1e21_V_per_m2": 3.92, "asymmetry": 0.0, "Vzz_axis": "along c (towards a neighbouring Ag)", "isotope": "45Sc", "quadrupole_coupling_size_MHz": 20.8, "highest_NQR_line_MHz": 4.46}, "Sc2": {"Vzz_1e21_V_per_m2": 0.94, "asymmetry": 0.31, "Vzz_axis": "at 72° to its shortest bond (to Fe)", "isotope": "45Sc", "quadrupole_coupling_size_MHz": 5.01, "highest_NQR_line_MHz": 1.06}, "Fe": {"Vzz_1e21_V_per_m2": 3.73, "asymmetry": 0.29}, "Ag": {"Vzz_1e21_V_per_m2": 3.5, "asymmetry": 0.0}}}, "ground_state": {"method": "r²SCAN", "program": "dft", "energy_above_hull_meV_per_atom": 78, "magnetic_order": "ferromagnetic"}, "notes_on_the_results": {"notes": ["At Fe and Ag, a coarser mesh of k-points may change the gradient by up to a quarter, or by 0.04 × 10²¹ V/m² where it is small."]}, "run_times": {"this_property": ["r²SCAN single point with electric field gradients, 2 runs (16 atoms, spin-polarised): 30 s (288 k-points) and 96 s (600 k-points) on 16 vCPUs."]}}